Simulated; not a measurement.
{"formula": "ScWRu2", "space_group": "P4/mmm", "property": "relaxed structure and formation energy", "method": {"name": "r²SCAN", "program": "dft", "known_error": "On alloys and other crystals with few anions or none in our tests, it missed measured formation enthalpies by 0.05 eV per atom and volumes by 1.5% on average. Its competing phases and elements may have used any of our builds. Put on one zero, their energies agreed within 0.13 meV per atom in nine of ten, but about one magnetic run in fifty ended in another state."}, "notes": ["A learned potential took the relaxation's first steps, and DFT finished it. No distortion of lower symmetry was looked for, except any that an order of spins or orbitals brings, so the crystal may be unstable against one.", "The values with spin–orbit coupling rest on a further run, with no atom moved. All the others leave it out.", "The hull is built from a list of measured and predicted phases of these elements, in the same method. Most of those were relaxed by a learned potential and then loosely by DFT, which in a few left the potential's cell as it was.", "In our tests the cohesive energies of 22 transition metals missed by 0.4 eV per atom on average, and a compound carries its elements' errors in proportion.", "The states at the Fermi level are averaged over about 0.1 eV.", "The formation energy is relative to hcp Sc (ferromagnetic in r²SCAN, unlike the real metal; the moments lower that metal by about 40 meV per Sc atom), bcc W and hcp Ru."], "structure": {"cell": {"a": 3.097, "c": 6.43}, "sites": [["Sc", "1a", 0, 0, 0], ["W", "1b", 0, 0, 0.5], ["Ru", "2h", 0.5, 0.5, 0.2589]], "relaxed_in": "r²SCAN", "before_relaxation": {"source": "a calculated one from the Alexandria database", "space_group": "P4/mmm", "cell": {"a": 3.086, "c": 6.603}, "sites": [["Sc", "1a", 0, 0, 0], ["W", "1b", 0, 0, 0.5], ["Ru", "2h", 0.5, 0.5, 0.2586]]}}, "values": {"formation_energy_eV_per_atom": -0.278, "energy_above_hull_meV_per_atom": 96, "cohesive_energy_eV_per_atom": 6.42, "band_gap_eV": 0.0, "states_at_fermi_level_per_eV_per_atom": 0.73, "unenhanced_sommerfeld_coefficient_mJ_per_K2_per_mol_of_atoms": 1.71, "density_g_per_cm3": 11.6, "volume_Å3_per_atom": 15.42, "magnetic_order": "none", "formation_energy_with_spin_orbit_eV_per_atom": -0.271, "band_gap_with_spin_orbit_eV": 0.0, "states_at_fermi_level_with_spin_orbit_per_eV_per_atom": 0.75, "dimensions_of_bonding": 3, "is_polar": false, "nearest_neighbours_Å": {"W–Ru": 2.68, "Sc–Ru": 2.75}, "neighbours": {"Sc": "8 Ru at 2.75 Å, 4 Sc at 3.10 Å and 2 W at 3.21 Å", "W": "8 Ru at 2.68 Å, 4 W at 3.10 Å and 2 Sc at 3.21 Å", "Ru": "4 W at 2.68 Å, 4 Sc at 2.75 Å and 5 Ru at 3.10 Å"}, "lowest_mixture_of_other_formulas": [{"formula": "Sc3WRu4", "space_group": "R-3m", "share_of_atoms": 0.667, "formation_energy_eV_per_atom": -0.544, "structure_is_by_analogy": true}, {"formula": "WRu3", "space_group": "P6_3/mmc", "share_of_atoms": 0.222, "formation_energy_eV_per_atom": -0.051, "structure_is_from": "the Materials Project"}, {"formula": "W", "share_of_atoms": 0.111}], "energy_above_that_mixture_meV_per_atom": 96}, "notes_on_the_results": {"notes": ["Another structure of this formula, one built by analogy with a form of ScWTc₂, in space group Fm-3m, lies 9 meV per atom above the crystal.", "No lower state came from starting with parallel or opposed spins. The first, coarse run had moments, which died in the relaxation."]}, "run_times": {"relaxation_and_ground_state": ["The learned potential PET-MAD, first guess at the structure, which DFT may not use (4 atoms): 15 s on 4 vCPUs (AMD EPYC).", "r²SCAN single point, 9 runs: from 7 s (4 atoms, 512 k-points, light settings) to 21 s (8 atoms, 256 k-points, spin-polarised, light settings) on 4 vCPUs, summing to 1.9 min.", "r²SCAN relaxation, 2 runs (4 atoms, 576 k-points, spin-polarised, 8 steps): 37 to 39 s each on 4 vCPUs (Intel Xeon).", "r²SCAN relaxation (4 atoms, 3,388 k-points, 4 steps): 14 s on 16 vCPUs (Intel Xeon).", "r²SCAN single point with band energies (4 atoms, 726 k-points, bands at 306 k-points): 12 s on 4 vCPUs (Intel Xeon).", "r²SCAN single point with density of states (4 atoms, 2,250 k-points): 19 s on 4 vCPUs (Intel Xeon).", "r²SCAN+SOC single point with density of states (4 atoms, 2,250 k-points): 18 s on 16 vCPUs (Intel Xeon).", "Together these used 24 vCPU-minutes."]}}